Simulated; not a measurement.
{"formula": "Fe2SnBr8", "space_group": "C2/m", "property": "relaxed structure and formation energy", "method": {"name": "r²SCAN+U+rVV10 (U = 2.5 eV on Fe)", "program": "dft", "known_error": "On oxides and halides with a U in our tests, it missed measured formation enthalpies by 0.03 eV per atom and volumes by 2% on average. Its competing phases and elements may have used any of our builds. Put on one zero, their energies agreed within 0.13 meV per atom in nine of ten, but about one magnetic run in fifty ended in another state."}, "notes": ["A learned potential took the relaxation's first steps, and DFT finished it. No distortion of lower symmetry was looked for, except any that an order of spins or orbitals brings, so the crystal may be unstable against one.", "The values with spin–orbit coupling rest on a further run, with no atom moved and the spins started along c. All the others leave it out.", "The hull is built from a list of measured and predicted phases of these elements, in the same method. Most of those were relaxed by a learned potential and then loosely by DFT, which in a few left the potential's cell as it was.", "The energies of the metals with a U, and of O₂, F₂ and Cl₂, each have a shift that is fitted to measured formation enthalpies.", "A label such as Br1 counts that element's sites, in the structure's order.", "Our list of phases has no other structure of this formula, so none was compared.", "In our tests on five chlorides and bromides, the gap in r²SCAN with a U was up to 1.5 eV too narrow.", "r²SCAN+U+rVV10 can choose the wrong magnetic order, or give one to a crystal that really has none."], "values": {"formation_energy_eV_per_atom": -0.658, "energy_above_hull_meV_per_atom": 137, "band_gap_eV": 1.3, "gap_is_direct": true, "least_direct_gap_eV": 1.3, "density_g_per_cm3": 3.99, "volume_Å3_per_atom": 32.9, "magnetic_order": "antiferromagnetic", "kind_of_order_is_decided_in_this_method": true, "net_moment_μB_per_formula_unit": 0.0, "formation_energy_with_spin_orbit_eV_per_atom": -0.653, "band_gap_with_spin_orbit_eV": 1.29, "dimensions_of_bonding": 1, "is_polar": false, "nearest_neighbours_Å": {"Fe–Br": 2.3, "Sn–Br": 2.94}, "neighbours": {"Fe": "4 Br (1 at 2.30, 1 at 2.37 and 2 at 2.39 Å) [FeBr₄ tetrahedron, angles 101 to 113°]", "Sn": "6 Br (2 at 2.94 and 4 at 2.95 Å) [SnBr₆ octahedron, angles 78 to 102°]", "Br1": "1 Fe at 2.37 Å and 1 Sn at 2.94 Å (Fe–Br–Sn 122°)", "Br2": "1 Fe at 2.30 Å", "Br3": "1 Fe at 2.39 Å and 1 Sn at 2.95 Å (Fe–Br–Sn 89°)"}, "shortest_distances_of_other_pairs_Å": {"Fe–Sn": 3.76}, "lowest_mixture_of_other_formulas": [{"formula": "FeBr2", "space_group": "P-3m1", "share_of_atoms": 0.545, "formation_energy_eV_per_atom": -0.838, "structure_is_from": "the Materials Project"}, {"formula": "SnBr4", "space_group": "P2_1/c", "share_of_atoms": 0.455, "formation_energy_eV_per_atom": -0.744, "structure_is_from": "the Materials Project"}], "energy_above_that_mixture_meV_per_atom": 137}, "structure": {"cell": {"a": 13.889, "b": 7.886, "c": 6.655, "beta": 96.85}, "sites": [["Fe", "4i", 0.185, 0, 0.6314], ["Sn", "2a", 0, 0, 0], ["Br", "4i", 0.182, 0, 0.2743], ["Br", "4i", 0.3458, 0, 0.7662], ["Br", "8j", 0.0961, 0.2342, 0.7418]], "relaxed_in": "r²SCAN+U+rVV10 (U = 2.5 eV on Fe)", "before_relaxation": {"source": "a calculated one, made by putting other elements into a structure from the Materials Project or the Crystallography Open Database and relaxing it with the learned potential PET-OMat", "space_group": "C2/m", "cell": {"a": 14.195, "b": 9.342, "c": 6.778, "beta": 95.65}, "sites": [["Fe", "4i", 0.1848, 0, 0.6329], ["Sn", "2a", 0, 0, 0], ["Br", "4i", 0.177, 0, 0.2809], ["Br", "4i", 0.3416, 0, 0.7535], ["Br", "8j", 0.1015, 0.1997, 0.7536]]}}, "notes_on_the_results": {"notes": ["Through its 4 Br, Fe shares an edge with 1 Sn, and a corner with 1 Sn. Through its 6 Br, Sn shares edges with 2 Fe, and corners with 2 Fe.", "The strongest bonds, judged by their lengths, form chains, and the shortest contact between those is Br–Br at 3.74 Å.", "The formation energy is relative to Fe's fitted energy, grey Sn and solid Br₂.", "Occupations of the d shells' natural orbitals, out of 1 for each spin, with U = 2.5 eV on Fe: Fe, majority 1.00 × 5 and minority 0.28, 0.26, 0.25, 0.16, 0.12.", "The band gap is direct, at the zone-boundary point k = (1, 0, 0). Here k is in the reciprocal axes of the conventional cell."]}, "run_times": {"relaxation_and_ground_state": ["r²SCAN+U+rVV10 single point, 2 runs (spin-polarised): 7 s (11 atoms, 24 k-points) and 10 s (22 atoms, 18 k-points, light settings) on 16 vCPUs (AMD EPYC).", "r²SCAN+U+rVV10 single point, 3 runs (spin-polarised): from 14 s (22 atoms, 18 k-points, light settings) to 19 s (11 atoms, 36 k-points, light settings) on 4 vCPUs (Intel Xeon), summing to 48 s.", "r²SCAN+U+rVV10 relaxation, 2 runs (11 atoms, spin-polarised): 11 s (30 k-points, 2 steps) and 33 s (24 k-points, 9 steps) on 4 vCPUs.", "r²SCAN+U+rVV10 relaxation (11 atoms, 120 k-points, spin-polarised, 2 steps): 16 s on 16 vCPUs (AMD EPYC).", "r²SCAN+U+rVV10 single point, 4 runs (11 atoms, light settings): from 24 s (30 k-points) to 31 s (30 k-points, spin-polarised) on 4 vCPUs (Intel Xeon), summing to 1.8 min.", "r²SCAN+U+rVV10 single point, 16 runs (spin-polarised, light settings): from 5 s (22 atoms, 15 k-points) to 23 s (22 atoms, 30 k-points) on 16 vCPUs, summing to 3.1 min.", "r²SCAN+U+rVV10 relaxation (11 atoms, 120 k-points, spin-polarised, 5 steps): 22 s on 16 vCPUs (AMD EPYC).", "r²SCAN+U+rVV10 single point with band energies, 3 runs (11 atoms, spin-polarised): from 6 s (24 k-points, bands at 10 k-points) to 22 s (120 k-points, bands at 67 k-points) on 16 vCPUs (AMD EPYC), summing to 38 s.", "r²SCAN+U+rVV10+SOC single point with band energies (11 atoms, 24 k-points, bands at 10 k-points): 12 s on 16 vCPUs (AMD EPYC).", "Together these used 91 vCPU-minutes."]}}